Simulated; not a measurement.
{"material": "GaN with In on 8.33% of the cation sites, as a (0001) film at +1% biaxial strain", "wanted": "its permittivity, stiffness and piezoelectric constants", "series": ["GaN with 4 X on cation sites, in a cell of 48 formula units, as a film at +1% strain: the element X changes", "GaN with 4 In on cation sites, in a cell of 48 formula units, as a film: the strain changes", "GaN with n In on cation sites, in a cell of 48 formula units, as a film at +1% strain: the number n changes"], "method": "Plane-wave PAW DFT in our DFT code, at 0 K, in a neutral periodic cell of 48 formula units, Ga44In4N48, with a smooth cutoff centred at 570 eV (510 in HSE06). Structures were searched with the learned potential PET-MAD, and relaxed on the forces of r²SCAN+rVV10. The cations are in one fixed quasi-random arrangement. The film is a bulk cell with no surfaces, whose plane is held at this strain from the same composition's stress-free wurtzite phase (positive is tensile). Its height is free. Values in r²SCAN, PBEsol and LDA are each relaxed again in that functional, on its own lattice. Gaps are between the last filled and the first empty level on four k-points that include Γ, after a search for lower electronic states, and HSE06's are on the r²SCAN+rVV10 structures. Optical permittivities and Born charges are by perturbation theory, on k-points that our DFT code refines. The ions' harmonic response, the stiffness and the Berry phases are by finite differences on a shifted 2×2×2 k-mesh.", "definitions": "Permittivities are relative and at fixed strain, stiffnesses are at fixed field, and piezoelectric constants are the proper ones. All are those of one domain, with no part from moving walls, hopping defects or a change of phase. Axis 3 is c, from a cation to the anion that it bonds along c, and the tensors are averaged about it. d33f = e33/C33 and e31f = e31 − e33·C13/C33 are a clamped film's, kt² = e33²/(e33² + ε₀·ε33·C33), and the sound speed is the longitudinal one at open circuit. Stiffnesses are the slopes of the stress in the strained state, and C13 is that of σ3. The effective polar frequency is that at which one vibration with all the Born charges' strength would give the ions' part of the permittivity. The shifts are means along axis 3, for a field or a strain along it, and linearity is tested only there. Coordinations are Hoppe's effective ones.", "known_errors": ["Mean errors of r²SCAN+rVV10 against measurements at room temperature, with marks that were set beforehand: undoped wurtzites' stiffness, 5% on 15 values (mark 10%); undoped wurtzites' piezoelectric constants, 17% on 6 values (mark 20%); undoped wurtzites' static permittivity, 8% on 5 values (mark 15%); d33 in wurtzite alloys other than AlScN, 57% on 4 values (mark 30%), which misses; their gain in d33, 37% on 6 changes with doping (mark 50%); wurtzites' optical permittivity, 12% on 11 values (mark 10%) and 37% on 5 changes with doping (mark 50%), which misses.", "For GaN alone, the sizes were off by these amounts: static permittivity +0 to +1% (2 values); stiffness −2 to +5% (5 values); optical permittivity +1% (1 value).", "Most alloys' measured values are films' or resonators', and laboratories differ by up to about half, so that error may not all be the method's. Strained films, GaN's piezoelectric constants and hosts other than AlN, GaN and ZnO weren't checked against measurements.", "Against denser k-meshes, in three alloys, the semilocal permittivities, stiffnesses and e33 moved by 0.2% at most, and the shears' e by under 2%.", "In 8 polar cells VASP, along our DFT code's patterns of shifts, differed on average by 12.6% in the ions' part of ε33, 1.2% in e33 and 0.3% in C33.", "In 12 nitride alloys, the standard deviation between two or three quasi-random arrangements was 0 to 8% in e33, 1 to 12% in d33f and 0 to 5% in ε33."], "phases": {"wurtzite": {"static_permittivity_33": {"r²SCAN+rVV10": 11.01, "r²SCAN": 11.1, "PBEsol": 11.73, "LDA": 11.2}, "static_permittivity_11": {"r²SCAN+rVV10": 10.14, "r²SCAN": 10.22, "PBEsol": 10.78, "LDA": 10.33}, "optical_permittivity_33": {"r²SCAN+rVV10": 5.73, "r²SCAN": 5.72, "PBEsol": 6.28, "LDA": 6.04}, "optical_permittivity_11": {"r²SCAN+rVV10": 5.64, "r²SCAN": 5.64, "PBEsol": 6.17, "LDA": 5.94}, "e33_C_per_m2": {"r²SCAN+rVV10": 0.96, "r²SCAN": 0.9, "PBEsol": 0.91, "LDA": 0.97}, "e31_C_per_m2": {"r²SCAN+rVV10": -0.37, "r²SCAN": -0.33, "PBEsol": -0.35, "LDA": -0.39}, "e15_C_per_m2": {"r²SCAN+rVV10": -0.27, "r²SCAN": -0.24, "PBEsol": -0.25, "LDA": -0.28}, "d33f_pm_per_V": {"r²SCAN+rVV10": 2.67, "r²SCAN": 2.52, "PBEsol": 2.66, "LDA": 2.65}, "e31f_C_per_m2": {"r²SCAN+rVV10": -0.62, "r²SCAN": -0.56, "PBEsol": -0.59, "LDA": -0.64}, "thickness_coupling_kt2_percent": {"r²SCAN+rVV10": 2.6, "r²SCAN": 2.3, "PBEsol": 2.3, "LDA": 2.5}, "C33_GPa": {"r²SCAN+rVV10": 361, "r²SCAN": 357, "PBEsol": 343, "LDA": 367}, "C11_GPa": {"r²SCAN+rVV10": 331, "r²SCAN": 328, "PBEsol": 312, "LDA": 333}, "C12_GPa": {"r²SCAN+rVV10": 120, "r²SCAN": 115, "PBEsol": 112, "LDA": 121}, "C13_GPa": {"r²SCAN+rVV10": 95, "r²SCAN": 91, "PBEsol": 89, "LDA": 96}, "C44_GPa": {"r²SCAN+rVV10": 93, "r²SCAN": 94, "PBEsol": 88, "LDA": 92}, "sound_speed_along_c_km_per_s": {"r²SCAN+rVV10": 7.76, "r²SCAN": 7.73, "PBEsol": 7.56, "LDA": 7.73}, "gap_eV": {"r²SCAN+rVV10": 1.97, "r²SCAN": 1.96, "PBEsol": 1.53, "LDA": 1.75, "HSE06": 2.84}, "lattice_constants_A": {"r²SCAN+rVV10": [3.239, 5.19], "r²SCAN": [3.246, 5.202], "PBEsol": [3.244, 5.202], "LDA": [3.214, 5.156]}, "what_explains_them_in_r²SCAN+rVV10": {"c_over_a": 1.603, "mean_u": 0.3796, "least_and_most_buckling_of_a_column_A": [0.54, 0.66], "volume_per_cation_site_A3": 23.58, "density_g_per_cm3": 6.162, "by_element": {"Ga": {"coordination": 4.0, "bond_A": 1.958, "bader_charge_e": 1.66, "born_charge_11_33_e": [2.66, 2.78], "shift_against_N_pm_per_MV_per_cm": 0.24, "shift_against_N_pm_per_percent_of_strain": 0.87}, "In": {"coordination": 4.0, "bond_A": 2.124, "bader_charge_e": 1.58, "born_charge_11_33_e": [2.76, 2.93], "shift_against_N_pm_per_MV_per_cm": 0.31, "shift_against_N_pm_per_percent_of_strain": 1.69}, "N": {"coordination": 3.9, "bond_A": 1.966, "bader_charge_e": -1.65, "born_charge_11_33_e": [-2.67, -2.8]}}, "mean_stress_in_the_plane_GPa": 4.1, "effective_polar_frequency_11_33_per_cm": [532, 513], "ions'_part_of_the_permittivity_33": {"linear": 5.28, "between fields of ±1 MV/cm": 5.28}, "with_the_ions_clamped": {"e33_C_per_m2": -0.83, "C33_GPa": 433}, "ions'_part_of_e33_C_per_m2": {"linear": 1.79, "between strains of ±0.5%": 1.79}}}}, "changes": {"from": "GaN with In on 8.33% of the cation sites, as a (0001) film at 0% biaxial strain", "the wurtzite phase's static permittivity along c": {"r²SCAN+rVV10": 0.14, "r²SCAN": 0.13, "PBEsol": 0.16, "LDA": 0.15, "methods_agree_on_the_sign": "yes"}, "the wurtzite phase's e33, in C/m²": {"r²SCAN+rVV10": 0.11, "r²SCAN": 0.12, "PBEsol": 0.12, "LDA": 0.11, "methods_agree_on_the_sign": "yes"}, "the wurtzite phase's d33 with its plane clamped, in pm/V": {"r²SCAN+rVV10": 0.46, "r²SCAN": 0.46, "PBEsol": 0.47, "LDA": 0.44, "methods_agree_on_the_sign": "yes"}, "the wurtzite phase's thickness coupling kt², in %": {"r²SCAN+rVV10": 0.7, "r²SCAN": 0.7, "PBEsol": 0.6, "LDA": 0.6, "methods_agree_on_the_sign": "yes"}, "the wurtzite phase's C33, in GPa": {"r²SCAN+rVV10": -21, "r²SCAN": -20, "PBEsol": -19, "LDA": -21, "methods_agree_on_the_sign": "yes"}}, "r²SCAN+rVV10_structure_of_the_wurtzite_phase": {"cell_A": [[9.716, 0.0, 0.0], [0.0, 11.22, 0.0], [0.0, 0.0, 10.38]], "fractional_positions": {"Ga": "0.9993 0.0013 0.9999; 0.1655 0.2501 0.9996; 0.0009 0.1666 0.2501; 0.1626 0.4159 0.2472; 0.9963 0.9998 0.5000; 0.1626 0.2510 0.5001; 0.9999 0.1669 0.7495; 0.1625 0.4171 0.7535; 0.9988 0.5004 0.0000; 0.1651 0.7498 0.0003; 0.0019 0.6668 0.2501; 0.1631 0.9161 0.2467; 0.9960 0.4991 0.5001; 0.1621 0.7515 0.4999; 0.0005 0.6661 0.7496; 0.1636 0.9164 0.7538; 0.3326 0.0001 0.0009; 0.5005 0.2476 0.0034; 0.3310 0.1691 0.2475; 0.5024 0.4119 0.2480; 0.5041 0.2471 0.4968; 0.3316 0.1645 0.7529; 0.3316 0.5010 0.0048; 0.4983 0.7513 0.9969; 0.3305 0.6717 0.2479; 0.5005 0.9189 0.2469; 0.5027 0.7520 0.5039; 0.3296 0.6708 0.7530; 0.5012 0.9169 0.7535; 0.6679 0.0002 0.9999; 0.8337 0.2493 0.9997; 0.6685 0.1649 0.2498; 0.8356 0.4125 0.2500; 0.6713 0.9985 0.4997; 0.8336 0.2489 0.4997; 0.6683 0.1626 0.7495; 0.8368 0.4159 0.7504; 0.6689 0.4981 0.0007; 0.8364 0.7518 0.9973; 0.8364 0.9193 0.2495; 0.6735 0.4990 0.5012; 0.8352 0.7507 0.5033; 0.6697 0.6690 0.7507; 0.8349 0.9174 0.7503", "In": "0.3326 0.0001 0.4981; 0.5005 0.4147 0.7513; 0.3315 0.5016 0.4936; 0.6671 0.6676 0.2488", "N": "0.0003 0.0027 0.1879; 0.1650 0.2506 0.1874; 0.9990 0.1650 0.4396; 0.1512 0.4115 0.4336; 0.0002 0.0011 0.6894; 0.1669 0.2506 0.6903; 0.9999 0.1669 0.9382; 0.1657 0.4169 0.9426; 0.9979 0.5009 0.1883; 0.1647 0.7501 0.1878; 0.9984 0.6647 0.4398; 0.1518 0.9123 0.4337; 0.9998 0.4999 0.6893; 0.1644 0.7523 0.6894; 0.0005 0.6659 0.9379; 0.1652 0.9165 0.9423; 0.3312 0.0015 0.1916; 0.5007 0.2458 0.1907; 0.3317 0.1805 0.4343; 0.5149 0.4114 0.4372; 0.3316 0.9976 0.7032; 0.4999 0.2351 0.6844; 0.3329 0.1673 0.9417; 0.4989 0.4158 0.9556; 0.3330 0.5008 0.1958; 0.4884 0.7570 0.1827; 0.3334 0.6832 0.4352; 0.5141 0.9123 0.4344; 0.3200 0.5072 0.6977; 0.4994 0.7504 0.6933; 0.3318 0.6671 0.9413; 0.5007 0.9182 0.9412; 0.6685 0.9997 0.1881; 0.8348 0.2475 0.1888; 0.6697 0.1636 0.4384; 0.8344 0.4141 0.4385; 0.6680 0.9972 0.6892; 0.8329 0.2494 0.6891; 0.6669 0.1665 0.9389; 0.8343 0.4153 0.9388; 0.6694 0.4875 0.1866; 0.8467 0.7573 0.1843; 0.6682 0.6661 0.4535; 0.8341 0.9151 0.4388; 0.6799 0.5055 0.6883; 0.8360 0.7520 0.6918; 0.6674 0.6666 0.9417; 0.8339 0.9180 0.9384"}}, "run_times": ["one phase's search with PET-MAD, and its r²SCAN+rVV10 relaxations in our DFT code (96 atoms): 169 s on 4 vCPUs (AMD EPYC).", "one phase's search with PET-MAD, and its r²SCAN+rVV10 relaxations in our DFT code (96 atoms): 137 s on 8 vCPUs (AMD EPYC).", "one phase's r²SCAN+rVV10 relaxations in our DFT code as a clamped film, with starts and steps from PET-MAD (96 atoms): 112 s on 8 vCPUs (Intel Xeon).", "r²SCAN+rVV10 relaxations and responses to fields and strains, for 1 phase, in our DFT code (96 atoms): 6,565 s on 16 vCPUs (Intel Xeon).", "the phases relaxed again in r²SCAN, in our DFT code, with steps from PET-MAD (96 atoms): 61 s on 8 vCPUs (Intel Xeon).", "r²SCAN relaxations and responses to fields and strains, for 1 phase, in our DFT code (96 atoms): 4,104 s on 16 vCPUs (Intel Xeon).", "the phases relaxed again in PBEsol, in our DFT code, with steps from PET-MAD (96 atoms): 73 s on 8 vCPUs (Intel Xeon).", "PBEsol relaxations and responses to fields and strains, for 1 phase, in our DFT code (96 atoms): 2,285 s on 16 vCPUs (AMD EPYC).", "the phases relaxed again in LDA, in our DFT code, with steps from PET-MAD (96 atoms): 118 s on 8 vCPUs (Intel Xeon).", "LDA relaxations and responses to fields and strains, for 1 phase, in our DFT code (96 atoms): 2,859 s on 16 vCPUs (Intel Xeon).", "HSE06 single points in our DFT code, with a search for lower electronic states (96 atoms): 293 s on 16 vCPUs (Intel Xeon)."]}